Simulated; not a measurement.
{"formula": "C6H12CuN2O4", "space_group": "P2_1/c", "property": "magnetic ground state among collinear orders", "method": {"name": "r²SCAN+rVV10", "program": "dft", "known_error": "On insulators without a U in our tests, it told rightly whether a magnet has a net moment or is an antiferromagnet in 124 of 135, missed measured ordered moments by 0.4 μB on average, and gave an order to 9 of 22 that really have none. Its competing phases and elements may have used any of our builds. Put on one zero, their energies agreed within 0.13 meV per atom in nine of ten, but about one magnetic run in fifty ended in another state."}, "notes": ["The moments are spins alone, and a site's is that within a sphere whose radius is about 0.4 of its atom's shortest bond.", "A label such as O1 counts that element's sites, in the structure's order.", "r²SCAN binds monovalent Cu in oxides too weakly against divalent Cu and the metal, by about 0.1 eV for each Cu atom in our test against measurement. So it makes Cu₂O unstable against CuO and Cu, though the real one is stable.", "Without a U, the gap in r²SCAN+rVV10 of a compound with moments on an open d shell can be several times too narrow."], "caution": "Some of these results are doubtful; see the notes after them.", "structure": {"cell": {"a": 7.763, "b": 5.737, "c": 8.949, "beta": 90.22}, "sites": [["N", "4e", 0.1978, 0.154, 0.8978], ["H", "4e", 0.1437, 0.2369, 0.8076], ["H", "4e", 0.2187, 0.0335, 0.5175], ["H", "4e", 0.3439, 0.23, 0.0865], ["H", "4e", 0.3702, 0.6142, 0.4411], ["H", "4e", 0.3978, 0.0102, 0.7614], ["H", "4e", 0.4105, 0.1184, 0.4226], ["Cu", "2a", 0, 0, 0], ["C", "4e", 0.1848, 0.7334, 0.2857], ["C", "4e", 0.3022, 0.5422, 0.3442], ["C", "4e", 0.2993, 0.1806, 0.4862], ["O", "4e", 0.04, 0.751, 0.3537], ["O", "4e", 0.2326, 0.6368, 0.6834]], "relaxed_in": "r²SCAN+rVV10", "starting_structure": "a measured one from the Crystallography Open Database"}, "values": {"magnetic_order": "antiferromagnetic", "kind_of_order_is_decided_in_this_method": false, "net_moment_μB_per_formula_unit": 0.0, "site_moments_μB": {"N": [0.03, -0.03], "Cu": [0.66, -0.66], "O1": [0.06, -0.06]}, "list_of_orders": [{"order": "spins opposed in none of the Cu–Cu pairs at 5.32 Å, none at 5.74 Å and all at 7.76 Å", "energy_meV_per_magnetic_atom": -0.4}, {"order": "spins opposed in half of the Cu–Cu pairs at 5.32 Å, none at 5.74 Å and all at 7.76 Å", "energy_meV_per_magnetic_atom": -0.3}, {"order": "spins opposed in half of the Cu–Cu pairs at 5.32 Å, all at 5.74 Å and none at 7.76 Å", "energy_meV_per_magnetic_atom": -0.3}, {"order": "spins opposed in all of the Cu–Cu pairs at 5.32 Å, none at 5.74 Å and all at 7.76 Å", "energy_meV_per_magnetic_atom": -0.2}, {"order": "the ground state's order (spins opposed in all of the Cu–Cu pairs at 5.32 Å, none at 5.74 Å and none at 7.76 Å)", "energy_meV_per_magnetic_atom": -0.2}, {"order": "parallel spins", "energy_meV_per_magnetic_atom": 0}]}, "ground_state": {"method": "r²SCAN+rVV10", "program": "dft", "energy_above_hull_meV_per_atom": 153}, "notes_on_the_results": {"notes": ["By their coarse meshes of k-points, the list's energies can be several meV off.", "The lowest orders that were compared lie within 1 meV per magnetic atom of each other, so in this method the crystal would order only below about 10 K, if at all, unless other pairs of spins couple more strongly.", "Its volume ends 6% smaller than in the measured structure from which it began. The calculation leaves out thermal and zero-point expansion.", "The magnetic order is undecided, since the lowest states are too close to rank with confidence. One of them has a net moment of 1.0 μB per formula unit, and the values are for another. Spins are opposed in all of the Cu–Cu pairs at 5.32 Å and in none at 5.74 Å. The spins form alternating (001) layers, 4.5 Å apart.", "This is the lowest state found from nine collinear starts. The list's distances and energies, per Cu, are from rougher runs with fewer k-points, on the structure relaxed from parallel spins. With the full k-points, and relaxed only where that promised a gain, this state lies 0.2 meV per Cu below parallel spins. Relaxing this order promised next to no gain, so its structure is the one to which the parallel start relaxed. The order that is lowest in the list has no final run to set against this one, so the pattern of the opposed spins is in doubt. The gap depends on the order: in r²SCAN+rVV10 and on the same k-points, another state, with a net moment of 1.0 μB per formula unit, has a gap that is 0.07 eV narrower. In the rougher runs, an opposed order at −0.4 meV per Cu has a gap in r²SCAN+rVV10 that is 0.13 eV wider than parallel spins'. The list leaves out further states, from −0.1 up."]}}